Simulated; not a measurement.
{"formula": "ZrSe2", "space_group": "I4/m", "property": "orbital make-up of the electronic states", "method": {"name": "r²SCAN+rVV10, with Löwdin's projections of the states", "program": "our DFT code", "known_error": "In our tests on 61 crystals, our DFT code and VASP agreed within 0.05 eV on a centre and 1 point on a share nine times in ten, but another choice of orbitals often changes a share by 10 to 60% of itself, and typically moves a centre by 0.1 eV, or by 0.3 for an early metal's d and 0.7 for a metal's p."}, "notes": ["Our DFT code projects the states on free atoms' orbitals, made orthogonal by Löwdin's method, and our own script averages over energy, so counts and shares are approximate.", "A shell's centre is the mean energy of the middle 80% of its filled states, over all its element's atoms, and its marks are the means around their 10% and 90% points. Its count includes its share of the bonds, so a formally empty shell has one too.", "Energies are from the valence-band top, and states are counted down to −17 eV. A shell may have gaps between its marks, so its centre is a mean and needn't be a level. Weight in a distant band can pull a mark far out, and the centre too.", "The shares of the highest filled and the lowest empty state are means over any states that are degenerate with them. Those within 0.3 eV can differ, since a flatter band nearby can outweigh that state.", "The rest of the states lies in shells that aren't named, such as most elements' outer s, or in no orbital, as between the atoms. Most metals' empty p shells aren't projected on, so their neighbours' counts and shares take in part of that weight.", "These states are calculated without spin–orbit coupling, which would split Se 4p."], "caution": "The crystal's structure or ground state is in some doubt; see the notes after the results.", "values": {"filled_shells": {"Zr 4d": {"electrons_per_atom": 2.7, "centre_eV": null, "lower_mark_eV": null, "upper_mark_eV": -1.2}, "Se 4p": {"electrons_per_atom": 4.5, "centre_eV": -2.31, "lower_mark_eV": -3.9, "upper_mark_eV": -0.8}}, "shares_within_0.3_eV_of_the_valence_band_top_percent": {"Se 4p": 88, "Zr 4d": 10, "the rest": 2}, "shares_within_0.3_eV_of_the_conduction_band_bottom_percent": {"Zr 4d": 78, "Se 4p": 17, "the rest": 5}, "shares_of_the_highest_filled_state_percent": {"Se 4p": 96, "Zr 4d": 3, "the rest": 2}, "shares_of_the_lowest_empty_state_percent": {"Zr 4d": 75, "Se 4p": 17, "the rest": 9}}, "structure": {"cell": {"a": 13.777, "c": 3.814}, "sites": [["Zr", "8h", 0.1627, 0.3302, 0], ["Se", "8h", 0.0374, 0.6661, 0], ["Se", "8h", 0.3067, 0.6456, 0]], "relaxed_in": "r²SCAN+rVV10", "starting_structure": "a calculated one from the Open Quantum Materials Database"}, "ground_state": {"method": "r²SCAN+rVV10", "program": "our DFT code", "energy_above_hull_meV_per_atom": 92, "magnetic_order": "none"}, "notes_on_the_results": {"notes": ["Part of Zr 4d lies far down, among the s bands, which pull its lower mark down to −8.9 eV, and can pull its centre too, which comes out at −2.98 eV, so neither is given as a value.", "The remaining notes are on the crystal's structure and ground state.", "The crystal lies 92 meV per atom above another structure of this formula, one from the Materials Project in space group P-3m1.", "At its size, the gap in r²SCAN+rVV10 is typically 20 to 40% too narrow, by our tests, and can be under half the real one."]}, "run_times": {"this_property": ["Our DFT code, r²SCAN+rVV10 single point with density of states (12 atoms, 8×8×8 k-mesh, 15×15×15 k-mesh for the density of states): 1.8 min on 16 vCPUs (AMD EPYC)."]}}